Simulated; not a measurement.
{"formula": "C7H7ClCuNO", "space_group": "P2_1/c", "property": "band gap", "method": {"name": "HSE06, without phonons or spin–orbit coupling, but for the values that name the coupling", "program": "dft", "known_error": "In our tests on 80 compounds of Cu or Ag, HSE06 missed the measured gap by 0.35 eV on average, and was usually too narrow."}, "notes": ["Coordinates of k are in the reciprocal axes of the conventional cell.", "The remaining notes are on the crystal's structure and ground state.", "r²SCAN binds monovalent Cu in halides too weakly against divalent Cu and the metal, by 0.3 to 0.5 eV for each Cu atom in our tests against measurement. So it makes the real CuCl, CuBr and CuI unstable, and halides with less Cu too stable."], "values": {"band_gap_eV": 2.43, "gap_type": "indirect", "valence_top_at": "Γ", "conduction_bottom_at": "zone-boundary point k = (0.5, 0, 0)", "least_direct_gap_eV": 2.56, "least_direct_gap_at": "Γ", "band_gap_with_spin_orbit_eV": 2.42}, "structure": {"cell": {"a": 3.687, "b": 15.822, "c": 12.886, "beta": 97.55}, "sites": [["N", "4e", 0.2016, 0.1579, 0.0963], ["H", "4e", 0.0563, 0.7305, 0.5249], ["H", "4e", 0.1381, 0.1477, 0.7752], ["H", "4e", 0.2097, 0.0237, 0.6302], ["H", "4e", 0.1555, 0.5412, 0.7985], ["H", "4e", 0.2344, 0.0122, 0.4218], ["H", "4e", 0.4137, 0.2166, 0.3477], ["H", "4e", 0.4488, 0.0955, 0.2276], ["Cu", "4e", 0.2462, 0.0615, 0.0031], ["C", "4e", 0.0179, 0.1983, 0.6186], ["C", "4e", 0.0465, 0.2298, 0.0579], ["C", "4e", 0.0824, 0.5382, 0.8781], ["C", "4e", 0.1535, 0.6211, 0.933], ["C", "4e", 0.1543, 0.2018, 0.7247], ["C", "4e", 0.3076, 0.2232, 0.2656], ["C", "4e", 0.3279, 0.155, 0.1993], ["O", "4e", 0.3435, 0.6266, 0.0179], ["Cl", "4e", 0.3251, 0.5608, 0.6118]], "relaxed_in": "r²SCAN+rVV10", "starting_structure": "a measured one from the Crystallography Open Database"}, "ground_state": {"method": "r²SCAN+rVV10", "program": "dft", "energy_above_hull_meV_per_atom": 236, "band_gap_eV": 1.13, "magnetic_order": "none"}, "notes_on_the_results": {"notes": ["The gap with spin–orbit coupling is HSE06's, less the 0.01 eV that the coupling takes from the gap in r²SCAN on this structure.", "The remaining notes are on the crystal's structure and ground state.", "Its volume ends 6% smaller than in the measured structure from which it began. The calculation leaves out thermal and zero-point expansion."]}, "run_times": {"this_property": ["HSE06 single point with band energies (72 atoms, 12 k-points, bands at 7 k-points): 49 s on 32 vCPUs (AMD EPYC).", "r²SCAN single point, 2 runs (72 atoms): 9 s (12 k-points) and 16 s (60 k-points) on 16 vCPUs (AMD EPYC).", "r²SCAN single point with band energies, 3 runs (72 atoms, 12 k-points): from 22 s (bands at 25 k-points) to 33 s (bands at 58 k-points) on 16 vCPUs, summing to 86 s.", "r²SCAN+SOC single point with band energies (72 atoms, 12 k-points, with a search for the band edges over many further k-points): 33 s on 16 vCPUs (AMD EPYC).", "Together these used 65 vCPU-minutes.", "Of these, the runs added for a study of the band edges with spin–orbit coupling (methods run: r²SCAN, r²SCAN+SOC) used 38 vCPU-minutes.", "A calculation may also rest on runs that weren't added for it."]}}